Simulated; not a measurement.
{"material": "amorphous Dy₀.₇Mg₀.₃O₁.₃₅ on GaN", "family": "amorphous insulators on GaN and silicon carbide", "design": {"channel": "GaN", "host": "Dy", "guest": "Mg", "share": 0.3, "nitrogen": 0}, "what": "one cell of amorphous Dy₀.₇Mg₀.₃O₁.₃₅", "formula": "Dy30Mg13O58", "method": "Quenched from the melt with the learned potential PET-MAD, which also gave the vibrations, and relaxed with its cell in r²SCAN (our DFT code). The gap with vibrations is from one snapshot, so its difference from the gap at rest is noisy. A gap is at Γ. It passes over one filled level for every 20 anions, and up to as many empty ones that are spread over fewer than ten atoms. The optical permittivity is from r²SCAN in VASP.", "check_against_measurements": {"summary": "Barriers for holes were compared with 18 photoemission values from three groups, mostly of simple oxides on GaN. A change of insulator within one group's values was 0.63 eV off, against 1.03 eV for predicting no change, but among the metal oxides alone it was hardly better than predicting no change. Barriers for electrons failed the same check (1.6 eV off, no better than no change), and oxynitrides, the interface's own dipole and the other properties are unchecked.", "properties": {"barrier for holes": {"bar": "missed, with an error in a change of 0.63 eV, where 0.5 was allowed and predicting no change gives 1.03", "least_change_taken_as_resolved": "0.65 eV"}}, "failed": {"barrier for electrons": "an error in a change of 1.63 eV, against a bar of 0.50 and 1.60 for predicting no change"}}, "known_limit": "Against 12 measured cases on GaN and SiC, ten of this method's conduction edges were within about 0.8 eV, as often high as low. MgO's was about 3 eV too low, and that of an oxide of Al and Ti 1.5 eV too high. So a change in the barrier for electrons between insulators was no better than predicting none. Where our DFT code holds a lanthanide's 4f shell in the core, it uses pslibrary's PAW files with an added f projector. That projector was set by agreement with VASP, so a repeat in VASP isn't wholly independent.", "caveats": ["The learned potential treated Dy as Y. DFT has Dy with its 4f shell in the core, so the edges leave out any 4f levels.", "By our own rule, a cell is partly crystallised if its cations' strongest Bragg peak is over half a perfect crystal's. Glassy ones have 0.15 to 0.4 of it, and some lie between.", "The hybrid's gaps of these glasses can miss those of real films by about 2 eV either way. Silica's is 9.9 eV against a measured 8.9 (Afanas'ev and Stesmans, 2000), and MgO's barriers on GaN are 2.3 eV for holes and 0.1 for electrons, against a measured 1.2 and 2.8 (Supardan and colleagues, 2019)."], "quench_ps": 13.8, "partly_crystallised": false, "density_g_cm3": 7.089, "optical_permittivity_zz": 3.575, "gap_ev": {"r2scan": 3.974, "hse06": 4.947, "dielectric_dependent_pbe0": 5.947, "dielectric_dependent_pbe0_with_vibrations": 5.712}, "cations": {"Dy": {"anions_around": 6.067, "median_bond_angstrom": 2.271}, "Mg": {"anions_around": 4.462, "median_bond_angstrom": 2.022}}, "largest_force_left_ev_angstrom": 0.058, "structure_from_learned_potential": {"lattice_angstrom": [[11.3, 0.0, 0.0], [0.0, 11.3, 0.0], [0.0, 0.0, 11.3]], "sites_fractional": [["O", 0.5065, 0.5444, 0.2145], ["Dy", 0.8058, 0.3229, 0.972], ["Dy", 0.7761, 0.0468, 0.8033], ["Dy", 0.2538, 0.7963, 0.6287], ["O", 0.0894, 0.7275, 0.5627], ["O", 0.0163, 0.6057, 0.089], ["Mg", 0.8885, 0.5795, 0.4871], ["Dy", 0.4965, 0.619, 0.554], ["Dy", 0.7438, 0.598, 0.7369], ["Mg", 0.5023, 0.3436, 0.5814], ["O", 0.4925, 0.2866, 0.2643], ["O", 0.492, 0.4551, 0.9525], ["Dy", 0.2206, 0.0141, 0.2322], ["Dy", 0.9734, 0.8086, 0.7161], ["O", 0.5817, 0.9949, 0.4852], ["O", 0.9074, 0.6679, 0.8415], ["O", 0.7521, 0.6829, 0.1483], ["O", 0.3967, 0.9353, 0.9204], ["Dy", 0.4046, 0.6962, 0.2666], ["O", 0.3926, 0.9046, 0.277], ["Dy", 0.1265, 0.2778, 0.0663], ["Dy", 0.0552, 0.7658, 0.1997], ["O", 0.6633, 0.6828, 0.9003], ["O", 0.3788, 0.7006, 0.7652], ["O", 0.1661, 0.888, 0.0841], ["Mg", 0.1836, 0.5329, 0.1385], ["O", 0.9193, 0.1406, 0.3994], ["Mg", 0.5648, 0.3374, 0.833], ["O", 0.122, 0.2384, 0.6098], ["Dy", 0.607, 0.5761, 0.0577], ["O", 0.6698, 0.0494, 0.2166], ["O", 0.9136, 0.453, 0.599], ["Dy", 0.495, 0.0774, 0.6503], ["O", 0.4025, 0.375, 0.7258], ["Mg", 0.0378, 0.227, 0.3104], ["O", 0.7336, 0.4145, 0.8239], ["O", 0.9131, 0.8869, 0.1248], ["Dy", 0.9662, 0.1081, 0.5812], ["O", 0.656, 0.9317, 0.9799], ["Mg", 0.0845, 0.4171, 0.5955], ["O", 0.8141, 0.8503, 0.3851], ["Mg", 0.1748, 0.0047, 0.7761], ["Dy", 0.577, 0.1458, 0.3652], ["O", 0.4568, 0.4571, 0.4498], ["Mg", 0.1671, 0.6245, 0.4233], ["O", 0.3171, 0.1045, 0.7406], ["Dy", 0.8661, 0.9985, 0.2792], ["O", 0.3641, 0.097, 0.1082], ["O", 0.736, 0.4289, 0.1225], ["Dy", 0.5418, 0.8176, 0.833], ["O", 0.6679, 0.286, 0.4532], ["O", 0.2964, 0.2807, 0.9492], ["Dy", 0.0448, 0.5441, 0.8962], ["O", 0.9049, 0.9151, 0.8699], ["O", 0.2037, 0.1718, 0.3557], ["O", 0.1776, 0.4549, 0.455], ["O", 0.158, 0.8338, 0.8077], ["O", 0.219, 0.657, 0.2497], ["O", 0.7665, 0.5499, 0.3662], ["Dy", 0.273, 0.786, 0.9591], ["O", 0.3341, 0.7034, 0.4735], ["O", 0.6221, 0.9578, 0.7284], ["O", 0.2253, 0.5918, 0.9732], ["O", 0.5674, 0.7402, 0.4065], ["O", 0.8429, 0.1296, 0.9842], ["Dy", 0.3486, 0.5219, 0.8378], ["Dy", 0.8069, 0.7863, 0.9918], ["Dy", 0.0072, 0.0118, 0.005], ["Mg", 0.9773, 0.8028, 0.4478], ["O", 0.8442, 0.7113, 0.5942], ["Dy", 0.4397, 0.3051, 0.0807], ["Mg", 0.6901, 0.0934, 0.0518], ["O", 0.142, 0.1113, 0.9064], ["Dy", 0.7601, 0.3327, 0.6265], ["O", 0.0154, 0.3667, 0.2132], ["Dy", 0.8917, 0.5149, 0.2117], ["O", 0.9894, 0.65, 0.3536], ["O", 0.6037, 0.2261, 0.9766], ["Dy", 0.2328, 0.2797, 0.7685], ["Mg", 0.3223, 0.097, 0.937], ["O", 0.8587, 0.9541, 0.6368], ["Dy", 0.6139, 0.4328, 0.332], ["O", 0.4144, 0.2026, 0.503], ["O", 0.8606, 0.1916, 0.713], ["O", 0.111, 0.9795, 0.6196], ["O", 0.9973, 0.3702, 0.9551], ["O", 0.1633, 0.4664, 0.7558], ["O", 0.4492, 0.7506, 0.0737], ["Dy", 0.4914, 0.9406, 0.1038], ["O", 0.6249, 0.484, 0.6208], ["O", 0.2659, 0.382, 0.1701], ["O", 0.5982, 0.231, 0.696], ["Dy", 0.2457, 0.1021, 0.5311], ["Dy", 0.3122, 0.3498, 0.3637], ["Dy", 0.7079, 0.8592, 0.5583], ["O", 0.3576, 0.944, 0.5611], ["O", 0.6087, 0.7295, 0.6669], ["Mg", 0.7209, 0.7147, 0.3166], ["O", 0.066, 0.9099, 0.3335], ["O", 0.0586, 0.1197, 0.1635], ["Mg", 0.4573, 0.8815, 0.4365]]}, "structure_after_r2scan": {"lattice_angstrom": [[11.106, 0.285, 0.031], [0.285, 11.436, -0.141], [0.031, -0.141, 11.295]], "sites_fractional": [["O", 0.4927, 0.5298, 0.197], ["Dy", 0.8135, 0.3199, 0.9694], ["Dy", 0.7754, 0.0499, 0.8035], ["Dy", 0.256, 0.8081, 0.6176], ["O", 0.0934, 0.7324, 0.5618], ["O", 0.0213, 0.5957, 0.0927], ["Mg", 0.8886, 0.5765, 0.4837], ["Dy", 0.498, 0.6263, 0.5543], ["Dy", 0.7507, 0.5956, 0.7333], ["Mg", 0.5011, 0.3493, 0.5803], ["O", 0.4956, 0.2876, 0.2589], ["O", 0.4887, 0.4675, 0.9393], ["Dy", 0.2143, 0.0048, 0.2395], ["Dy", 0.9778, 0.8029, 0.7211], ["O", 0.5908, 0.0017, 0.4819], ["O", 0.9097, 0.6685, 0.8431], ["O", 0.7466, 0.6862, 0.1457], ["O", 0.3898, 0.931, 0.9189], ["Dy", 0.4045, 0.6943, 0.2706], ["O", 0.3917, 0.8973, 0.2771], ["Dy", 0.129, 0.2675, 0.0798], ["Dy", 0.0491, 0.761, 0.2021], ["O", 0.6627, 0.6867, 0.8949], ["O", 0.3864, 0.698, 0.7388], ["O", 0.1616, 0.878, 0.0898], ["Mg", 0.1967, 0.5381, 0.1295], ["O", 0.9086, 0.1378, 0.4079], ["Mg", 0.5658, 0.3397, 0.8302], ["O", 0.1171, 0.2406, 0.6176], ["Dy", 0.6045, 0.583, 0.0488], ["O", 0.6689, 0.0503, 0.216], ["O", 0.9062, 0.4598, 0.6046], ["Dy", 0.4992, 0.0856, 0.6484], ["O", 0.3952, 0.3614, 0.7277], ["Mg", 0.0247, 0.2183, 0.316], ["O", 0.7414, 0.4153, 0.8241], ["O", 0.9093, 0.8856, 0.1235], ["Dy", 0.9702, 0.1015, 0.5844], ["O", 0.6509, 0.9354, 0.9782], ["Mg", 0.0829, 0.4166, 0.5987], ["O", 0.8101, 0.8489, 0.3837], ["Mg", 0.1905, 0.0039, 0.7823], ["Dy", 0.5826, 0.1541, 0.3675], ["O", 0.4552, 0.4627, 0.4464], ["Mg", 0.1684, 0.6227, 0.4248], ["O", 0.3214, 0.1105, 0.7422], ["Dy", 0.8629, 0.9947, 0.2825], ["O", 0.349, 0.0793, 0.1177], ["O", 0.737, 0.4343, 0.1147], ["Dy", 0.5409, 0.8213, 0.824], ["O", 0.6667, 0.2955, 0.4545], ["O", 0.302, 0.2748, 0.9619], ["Dy", 0.0446, 0.5389, 0.9013], ["O", 0.9005, 0.9135, 0.8715], ["O", 0.1981, 0.1712, 0.3586], ["O", 0.174, 0.4558, 0.4588], ["O", 0.1619, 0.8366, 0.808], ["O", 0.2196, 0.6569, 0.2485], ["O", 0.7635, 0.5488, 0.3644], ["Dy", 0.2733, 0.7844, 0.9618], ["O", 0.3308, 0.7007, 0.4673], ["O", 0.6229, 0.9594, 0.7273], ["O", 0.2295, 0.5931, 0.9643], ["O", 0.5668, 0.739, 0.4038], ["O", 0.8402, 0.1274, 0.9847], ["Dy", 0.3472, 0.5272, 0.8145], ["Dy", 0.801, 0.7913, 0.9906], ["Dy", 0.0074, 0.0061, 0.0064], ["Mg", 0.9711, 0.7982, 0.4524], ["O", 0.8513, 0.7114, 0.5917], ["Dy", 0.4436, 0.3379, 0.0793], ["Mg", 0.6831, 0.0984, 0.0528], ["O", 0.1446, 0.1082, 0.9153], ["Dy", 0.7629, 0.3318, 0.6282], ["O", 0.9999, 0.3517, 0.2176], ["Dy", 0.8921, 0.5116, 0.2097], ["O", 0.9864, 0.6469, 0.3531], ["O", 0.6021, 0.2351, 0.9759], ["Dy", 0.2222, 0.28, 0.7855], ["Mg", 0.3276, 0.0985, 0.9471], ["O", 0.8659, 0.9517, 0.6374], ["Dy", 0.6115, 0.4334, 0.3252], ["O", 0.4178, 0.2087, 0.4976], ["O", 0.8644, 0.1896, 0.7191], ["O", 0.1269, 0.9845, 0.6225], ["O", 0.0113, 0.3621, 0.9547], ["O", 0.1611, 0.4678, 0.7548], ["O", 0.4519, 0.7477, 0.0733], ["Dy", 0.4883, 0.9357, 0.107], ["O", 0.6147, 0.483, 0.6337], ["O", 0.2598, 0.3842, 0.1749], ["O", 0.6077, 0.2298, 0.6948], ["Dy", 0.2503, 0.1123, 0.5355], ["Dy", 0.3105, 0.348, 0.3639], ["Dy", 0.7123, 0.8607, 0.5611], ["O", 0.3676, 0.9494, 0.557], ["O", 0.6178, 0.7314, 0.6614], ["Mg", 0.7232, 0.7153, 0.316], ["O", 0.0565, 0.9037, 0.3381], ["O", 0.0496, 0.11, 0.1694], ["Mg", 0.4703, 0.8918, 0.4289]]}, "run_times": ["r²SCAN and HSE06 on the channel's crystal in our DFT code (4 atoms): 11 s on 16 vCPUs (Intel Xeon).", "melt, quench and vibrations of the glass with PET-MAD, 6 runs (101 atoms): 882 to 2,712 s each on 4 vCPUs (AMD EPYC, Intel Xeon).", "r²SCAN relaxation of the glass in our DFT code, 6 runs (101 atoms): 106 to 504 s each on 16 vCPUs (AMD EPYC, Intel Xeon).", "levels of the glass in our DFT code, once with HSE06 and twice with dielectric-dependent PBE0, 6 runs (101 atoms): 203 to 520 s each on 16 vCPUs (AMD EPYC, Intel Xeon).", "melt and quench of the insulator on the channel with PET-MAD, 10 runs (285 atoms): 888 to 1,859 s each on 16 vCPUs (AMD EPYC, Intel Xeon).", "r²SCAN relaxation of the stack in our DFT code, 10 runs (375 atoms): 327 to 2,000 s each on 16 vCPUs (AMD EPYC, Intel Xeon)."]}